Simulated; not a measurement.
{"material": "ZrPd₃ on Si(001)", "family": "metallic compounds on silicon and germanium", "design": {"semiconductor": "Si", "face": "(001)", "contact": "ZrPd3"}, "name": "ZrPd₃ on Si(001)", "semiconductor": "Si", "semiconductor_face": "(001)", "contact": "ZrPd3", "contact_structure": "relaxed from COD 1523504", "contact_space_group": "P6_3/mmc", "spin": "none, so any magnetic order is left out", "terminating_element": null, "segregated_element": null, "method": "Periodic cells of alternating semiconductor and contact, each with two interfaces and its own orientation of the contact, which takes the strain. The learned potential PET-MAD chose each cell's endings and arrangement. Our DFT code then relaxed all but the semiconductor's middle in r²SCAN (PAW, 480 eV). A barrier joins r²SCAN's Fermi level to the bulk's HSE06 band edges through the electrostatic potential in that middle, with spin–orbit coupling in the valence edge. It and the interface energy are means of the cell's two interfaces. The interface energy is against the bulk semiconductor and the strained contact, whose strain energy is the learned potential's, at the chemical potentials given, and against the pure element for any added atoms. A relaxation has settled once its forces are under 0.12 eV/Å and the next step promises under 0.03 eV, or once they are under 0.35 eV/Å and two steps have gained under 0.03 eV.", "check_against_measurements": {"summary": "This method failed its comparison with measurements on such contacts. Against published barriers of 12 compound contacts on Si and Ge, half of them sputtered nitrides and most with one reading, it was 0.30 eV off (root mean square). The difference between two contacts was 0.36 eV off, which is worse than the 0.26 eV of predicting none, and had the right sign in only 7 of 18 pairs that differ by 0.2 eV or more. Three of the nitrides, including the worst miss, had an amorphous layer at the interface, which the calculation lacks, but it fails without them too. SiGe and interface energies are unchecked. So these values are this method's, and aren't known to be a real contact's.", "properties": {}}, "notes": ["every interface is clean and at 0 K; the search lets the outer 3 to 4 Å of each crystal mix, which for a reactive metal can take up most or all of the contact, as that may be only 11 Å thick", "the search is short and can miss the lowest arrangement, and the barriers have no image lowering or band bending", "the k-mesh is shifted to leave out the zone's centre, so states at a band's very edge aren't sampled; a negative barrier means that the Fermi level lies in the band, and its size is rough", "VASP supplied the band edges' small steps from the k-mesh to the true extrema, and the spin–orbit shift"], "caution": "Some of these results are doubtful; see the notes after them.", "electron_barrier_eV": 0.53, "hole_barrier_eV": 0.59, "hse06_band_gap_eV": 1.12, "interface_energy_J_per_m2": 0.66, "values_are": "means over the cells", "cells_without_a_result": 0, "barrier_standard_error_eV": 0.14, "barrier_standard_error_is": "from the 0.14 eV by which such a contact's cells usually scatter", "chemical_potentials_against_the_elements_eV": {"Si": 0.0, "Zr": -1.72, "Pd": -0.57}, "cells": [{"contact_face": "(10-11)", "contact_strains_percent": [3.7, -3.6], "area_angstrom2": 118.4, "formula": "Pd87Si135Zr24", "electron_barrier_eV": 0.53, "hole_barrier_eV": 0.59, "interface_energy_J_per_m2": 0.66, "depth_of_the_deepest_atom_whose_bonding_differs_from_the_bulks_angstrom": 4.2, "k_mesh": [6, 2, 1], "largest_force_eV_per_angstrom": 0.074, "relaxation_settled": true, "thickest_mixed_layer_angstrom": 4.6, "contact_atoms": 111, "contact_atoms_over_3.6_angstrom_from_the_semiconductors": 57, "structure_from_the_learned_potential": {"lattice_angstrom": [[3.846, 3.846, 0.0], [-15.386, 15.386, 0.0], [5.711, -3.428, 37.201]], "species": ["Zr", "Zr", "Pd", "Pd", "Zr", "Pd", "Pd", "Pd", "Zr", "Pd", "Pd", "Pd", "Zr", "Zr", "Pd", "Pd", "Pd", "Pd", "Pd", "Pd", "Pd", "Pd", "Pd", "Zr", "Zr", "Pd", "Pd", "Pd", "Pd", "Pd", "Pd", "Pd", "Si", "Si", "Si", "Si", "Si", "Si", "Pd", "Si", "Si", "Pd", "Si", "Si", "Si", "Si", "Si", "Si", "Si", "Si", "Si", "Si", "Si", "Si", "Si", "Si", "Si", "Si", "Si", "Si", "Si", "Si", "Si", "Si", "Si", "Si", "Si", "Si", "Si", "Si", "Si", "Si", "Si", "Si", "Si", "Si", "Si", "Si", "Si", "Si", "Si", "Si", "Si", "Si", "Si", "Si", "Si", "Si", "Si", "Si", "Si", "Si", "Si", "Si", "Si", "Si", "Si", "Si", "Si", "Si", "Si", "Si", "Si", "Si", "Si", "Si", "Si", "Si", "Si", "Si", "Si", "Si", "Si", "Si", "Si", "Si", "Si", "Si", "Si", "Si", "Si", "Si", "Si", "Si", "Si", "Si", "Si", "Si", "Si", "Si", "Si", "Si", "Si", "Si", "Si", "Si", "Si", "Si", "Si", "Si", "Si", "Si", "Si", "Si", "Si", "Si", "Si", "Si", "Si", "Si", "Si", "Si", "Si", "Si", "Si", "Si", "Si", "Si", "Si", "Si", "Si", "Si", "Pd", "Pd", "Pd", "Pd", "Pd", "Pd", "Pd", "Pd", "Pd", "Si", "Pd", "Si", "Pd", "Si", "Pd", "Si", "Si", "Pd", "Si", "Pd", "Pd", "Pd", "Pd", "Pd", "Zr", "Zr", "Pd", "Zr", "Zr", "Pd", "Pd", "Pd", "Pd", "Zr", "Zr", "Si", "Pd", "Pd", "Pd", "Pd", "Zr", "Zr", "Pd", "Pd", "Pd", "Pd", "Pd", "Pd", "Pd", "Pd", "Pd", "Pd", "Pd", "Pd", "Zr", "Zr", "Pd", "Pd", "Zr", "Zr", "Pd", "Pd", "Pd", "Pd", "Zr", "Zr", "Pd", "Pd", "Pd", "Pd", "Pd", "Pd", "Zr", "Zr", "Pd", "Pd", "Pd", "Pd", "Pd", "Pd", "Pd", "Pd", "Pd", "Pd"], "cartesian_positions_angstrom": [[-9.663, 11.506, -14.458], [-0.042, 5.838, -14.457], [-1.949, 3.895, -14.487], [-7.808, 13.479, -14.472], [0.117, 1.731, -14.125], [-10.548, 14.266, -14.222], [-2.762, 6.686, -14.158], [-8.643, 16.21, -14.195], [-5.675, 11.444, -14.06], [-4.696, 4.812, -14.129], [1.995, 3.71, -14.124], [-7.63, 9.55, -14.052], [-11.334, 17.081, -13.827], [-5.562, 7.541, -13.732], [-3.592, 9.451, -13.777], [-13.246, 15.091, -13.801], [1.78, 5.883, -12.283], [-0.148, 3.954, -12.212], [-7.887, 11.616, -12.103], [-5.985, 13.588, -12.174], [-0.946, 6.89, -12.047], [-10.738, 12.416, -12.083], [-13.476, 17.26, -11.97], [-2.748, 4.827, -12.042], [-8.883, 14.407, -12.056], [-5.786, 9.661, -11.834], [-7.704, 7.751, -11.834], [-11.55, 19.183, -11.865], [-3.633, 7.71, -11.737], [-11.502, 15.235, -11.698], [-9.524, 17.162, -11.575], [-5.556, 5.732, -11.587], [-0.11, 2.031, -10.475], [-7.82, 9.81, -10.467], [-3.868, 9.677, -10.332], [-0.113, 5.524, -10.319], [-11.564, 17.189, -10.317], [-7.525, 13.017, -10.183], [1.685, 3.956, -10.086], [-11.391, 13.54, -10.067], [-3.89, 6.364, -9.906], [-3.752, 3.91, -9.394], [-5.835, 9.657, -8.989], [-13.531, 17.182, -8.958], [-9.601, 17.266, -8.896], [-1.893, 2.157, -8.899], [-1.898, 5.729, -8.809], [-9.533, 9.572, -8.841], [-9.445, 13.42, -8.818], [-2.019, 9.656, -8.814], [1.913, 3.856, -7.583], [-5.823, 7.77, -7.523], [-5.727, 11.502, -7.504], [-13.479, 15.334, -7.507], [-9.571, 15.366, -7.491], [-9.589, 11.499, -7.476], [-1.939, 7.703, -7.478], [-1.94, 3.895, -7.353], [-3.848, 11.539, -6.109], [-7.66, 11.532, -6.132], [-3.889, 3.849, -6.074], [-3.894, 7.698, -6.142], [-0.022, -0.0, -6.159], [0.055, 3.85, -6.12], [-7.671, 15.39, -6.115], [-11.53, 15.38, -6.15], [-7.693, 9.616, -4.76], [-7.693, 13.462, -4.76], [-3.846, 5.77, -4.76], [-3.846, 9.616, -4.76], [0.0, 1.923, -4.76], [0.0, 5.77, -4.76], [-11.539, 13.462, -4.76], [-11.539, 17.309, -4.76], [-1.923, 9.616, -3.4], [-5.77, 9.616, -3.4], [-1.923, 1.923, -3.4], [-1.923, 5.77, -3.4], [-13.462, 13.462, -3.4], [1.923, 1.923, -3.4], [-9.616, 9.616, -3.4], [-9.616, 13.462, -3.4], [-5.77, 7.693, -2.04], [-5.77, 11.539, -2.04], [-1.923, 3.846, -2.04], [-1.923, 7.693, -2.04], [-13.462, 15.386, -2.04], [1.923, 3.846, -2.04], [-9.616, 11.539, -2.04], [-9.616, 15.386, -2.04], [-3.846, 3.846, -0.68], [-3.846, 7.693, -0.68], [0.0, 0.0, -0.68], [0.0, 3.846, -0.68], [-7.693, 15.386, -0.68], [-11.539, 15.386, -0.68], [-7.693, 7.693, -0.68], [-7.693, 11.539, -0.68], [-3.846, 5.77, 0.68], [-3.846, 9.616, 0.68], [0.0, 1.923, 0.68], [0.0, 5.77, 0.68], [-11.539, 13.462, 0.68], [-11.539, 17.309, 0.68], [-7.693, 9.616, 0.68], [-7.693, 13.462, 0.68], [-1.923, 1.923, 2.04], [-1.923, 5.77, 2.04], [-13.462, 13.462, 2.04], [1.923, 1.923, 2.04], [-9.616, 9.616, 2.04], [-9.616, 13.462, 2.04], [-1.923, 9.616, 2.04], [-5.77, 9.616, 2.04], [-1.923, 3.846, 3.4], [-1.923, 7.693, 3.4], [-13.462, 15.386, 3.4], [1.923, 3.846, 3.4], [-9.616, 11.539, 3.4], [-9.616, 15.386, 3.4], [-5.77, 7.693, 3.4], [-5.77, 11.539, 3.4], [0.0, 0.0, 4.76], [0.0, 3.846, 4.76], [-7.693, 15.386, 4.76], [-11.539, 15.386, 4.76], [-7.693, 7.693, 4.76], [-7.693, 11.539, 4.76], [-3.846, 3.846, 4.76], [-3.846, 7.693, 4.76], [-0.018, 1.92, 6.164], [-0.047, 5.765, 6.067], [-11.524, 13.471, 6.091], [-11.527, 17.322, 6.118], [-7.63, 9.614, 6.141], [-7.632, 13.46, 6.108], [-3.888, 5.755, 6.176], [-3.906, 9.611, 6.133], [-9.584, 13.465, 7.398], [-5.692, 13.421, 7.479], [1.805, 5.753, 7.451], [-2.036, 9.58, 7.529], [-13.423, 17.334, 7.506], [-13.439, 13.532, 7.458], [-1.899, 5.733, 7.495], [-5.754, 9.614, 7.615], [-9.581, 11.545, 8.762], [1.84, 3.881, 8.86], [-9.519, 15.419, 8.749], [-5.772, 7.619, 8.935], [-2.028, 3.786, 8.845], [-5.736, 11.591, 8.945], [-13.292, 15.426, 8.893], [-2.011, 7.615, 8.891], [-0.014, 0.602, 10.007], [-0.169, 3.136, 10.09], [-3.934, 4.509, 10.032], [-7.639, 15.296, 10.131], [-7.731, 11.901, 10.198], [-3.9, 6.923, 10.212], [-7.019, 7.676, 10.932], [-11.303, 15.315, 10.286], [-10.316, 17.687, 10.753], [-9.821, 13.469, 10.607], [-12.868, 16.705, 11.384], [1.472, 4.253, 11.411], [-1.726, 7.108, 11.483], [-2.48, 3.375, 11.661], [-7.936, 10.003, 11.65], [-3.273, 9.507, 12.289], [-7.384, 13.651, 11.873], [-5.707, 9.375, 12.214], [-0.01, 1.853, 12.13], [-11.878, 18.678, 12.309], [-11.942, 12.609, 12.207], [-0.712, 4.983, 12.27], [-5.52, 11.535, 11.367], [-9.65, 11.663, 12.304], [-13.07, 14.732, 12.703], [-4.729, 7.15, 12.49], [-4.261, 4.832, 12.697], [-10.711, 15.285, 12.822], [-9.404, 9.692, 13.998], [0.345, 3.766, 14.11], [-2.341, 4.592, 14.247], [-0.487, 6.595, 14.132], [-1.675, 1.787, 14.21], [-7.231, 11.425, 14.016], [-14.844, 15.243, 14.455], [-12.954, 17.134, 14.404], [-7.378, 7.695, 14.13], [-8.234, 14.387, 14.418], [-5.196, 9.344, 14.507], [-10.124, 12.522, 14.449], [-5.195, 5.544, 14.773], [-12.873, 13.142, 14.848], [-3.111, 7.34, 14.766], [-10.839, 14.997, 15.27], [-5.524, 11.614, 16.146], [0.232, 1.999, 16.261], [-7.457, 9.716, 16.14], [2.196, 3.917, 16.28], [-0.603, 4.827, 16.562], [-10.25, 10.589, 16.532], [-2.515, 2.874, 16.577], [-8.255, 12.453, 16.536], [-3.448, 9.574, 16.551], [-13.064, 15.352, 16.611], [-5.391, 7.623, 16.57], [-11.164, 17.264, 16.609], [-3.335, 5.583, 16.867], [-9.115, 15.204, 17.001], [-1.383, 7.544, 16.876], [-11.027, 13.294, 17.007], [-5.673, 9.833, 18.288], [-15.267, 15.615, 18.394], [-7.54, 7.86, 18.373], [-13.358, 17.531, 18.455], [1.214, 4.925, 18.74], [-8.394, 10.629, 18.679], [-3.599, 7.779, 18.695], [-13.209, 13.548, 18.83], [-5.487, 5.822, 18.745], [-11.284, 15.472, 18.81], [-0.709, 3.007, 18.738], [-6.464, 12.56, 18.679], [-3.453, 3.802, 19.128], [-9.181, 13.351, 19.139], [-1.523, 5.726, 19.107], [-11.126, 11.447, 19.135], [-5.78, 7.984, 20.55], [-11.536, 17.647, 20.591], [-3.829, 9.925, 20.529], [-13.439, 15.757, 20.61], [-0.811, 1.223, 20.902], [-6.616, 10.737, 20.818], [1.103, 3.152, 20.913], [-8.535, 8.814, 20.845], [-3.706, 5.969, 20.934], [-9.459, 15.561, 20.938], [-1.78, 7.89, 20.933], [-11.385, 13.643, 20.934], [0.255, 5.872, 21.275], [-9.36, 11.555, 21.23], [-1.645, 3.987, 21.27], [-7.405, 13.5, 21.231]]}, "structure_relaxed_in_r2scan": {"lattice_angstrom": [[3.846, 3.846, 0.0], [-15.386, 15.386, 0.0], [5.724, -3.431, 37.17]], "species": ["Zr", "Zr", "Pd", "Pd", "Zr", "Pd", "Pd", "Pd", "Zr", "Pd", "Pd", "Pd", "Zr", "Zr", "Pd", "Pd", "Pd", "Pd", "Pd", "Pd", "Pd", "Pd", "Pd", "Zr", "Zr", "Pd", "Pd", "Pd", "Pd", "Pd", "Pd", "Pd", "Si", "Si", "Si", "Si", "Si", "Si", "Pd", "Si", "Si", "Pd", "Si", "Si", "Si", "Si", "Si", "Si", "Si", "Si", "Si", "Si", "Si", "Si", "Si", "Si", "Si", "Si", "Si", "Si", "Si", "Si", "Si", "Si", "Si", "Si", "Si", "Si", "Si", "Si", "Si", "Si", "Si", "Si", "Si", "Si", "Si", "Si", "Si", "Si", "Si", "Si", "Si", "Si", "Si", "Si", "Si", "Si", "Si", "Si", "Si", "Si", "Si", "Si", "Si", "Si", "Si", "Si", "Si", "Si", "Si", "Si", "Si", "Si", "Si", "Si", "Si", "Si", "Si", "Si", "Si", "Si", "Si", "Si", "Si", "Si", "Si", "Si", "Si", "Si", "Si", "Si", "Si", "Si", "Si", "Si", "Si", "Si", "Si", "Si", "Si", "Si", "Si", "Si", "Si", "Si", "Si", "Si", "Si", "Si", "Si", "Si", "Si", "Si", "Si", "Si", "Si", "Si", "Si", "Si", "Si", "Si", "Si", "Si", "Si", "Si", "Si", "Si", "Si", "Si", "Si", "Si", "Pd", "Pd", "Pd", "Pd", "Pd", "Pd", "Pd", "Pd", "Pd", "Si", "Pd", "Si", "Pd", "Si", "Pd", "Si", "Si", "Pd", "Si", "Pd", "Pd", "Pd", "Pd", "Pd", "Zr", "Zr", "Pd", "Zr", "Zr", "Pd", "Pd", "Pd", "Pd", "Zr", "Zr", "Si", "Pd", "Pd", "Pd", "Pd", "Zr", "Zr", "Pd", "Pd", "Pd", "Pd", "Pd", "Pd", "Pd", "Pd", "Pd", "Pd", "Pd", "Pd", "Zr", "Zr", "Pd", "Pd", "Zr", "Zr", "Pd", "Pd", "Pd", "Pd", "Zr", "Zr", "Pd", "Pd", "Pd", "Pd", "Pd", "Pd", "Zr", "Zr", "Pd", "Pd", "Pd", "Pd", "Pd", "Pd", "Pd", "Pd", "Pd", "Pd"], "cartesian_positions_angstrom": [[-9.667, 11.504, -14.426], [-0.018, 5.817, -14.401], [-1.946, 3.893, -14.507], [-7.805, 13.468, -14.446], [0.106, 1.747, -14.099], [-10.559, 14.253, -14.202], [-2.764, 6.713, -14.161], [-8.637, 16.194, -14.164], [-5.677, 11.433, -14.037], [-4.69, 4.792, -14.13], [2.005, 3.718, -14.11], [-7.645, 9.547, -14.043], [-11.351, 17.058, -13.804], [-5.545, 7.53, -13.707], [-3.587, 9.446, -13.775], [-13.267, 15.08, -13.791], [1.825, 5.893, -12.253], [-0.146, 4.009, -12.194], [-7.876, 11.591, -12.046], [-5.967, 13.559, -12.197], [-0.936, 6.88, -11.991], [-10.733, 12.395, -12.034], [-13.48, 17.254, -12.009], [-2.761, 4.876, -12.12], [-8.907, 14.394, -12.028], [-5.771, 9.649, -11.892], [-7.711, 7.747, -11.802], [-11.551, 19.182, -11.847], [-3.635, 7.691, -11.694], [-11.529, 15.189, -11.664], [-9.532, 17.118, -11.586], [-5.6, 5.73, -11.642], [-0.055, 2.014, -10.444], [-7.796, 9.75, -10.43], [-3.885, 9.689, -10.292], [-0.068, 5.511, -10.25], [-11.558, 17.164, -10.309], [-7.489, 13.099, -10.192], [1.694, 3.893, -10.069], [-11.41, 13.513, -10.022], [-3.957, 6.243, -9.916], [-3.29, 3.891, -9.605], [-5.846, 9.654, -8.97], [-13.485, 17.165, -8.933], [-9.632, 17.264, -8.88], [-1.745, 2.062, -8.834], [-1.86, 5.758, -8.789], [-9.508, 9.584, -8.824], [-9.453, 13.443, -8.829], [-2.073, 9.691, -8.77], [1.937, 3.816, -7.55], [-5.854, 7.788, -7.49], [-5.742, 11.509, -7.498], [-13.467, 15.325, -7.496], [-9.574, 15.37, -7.484], [-9.585, 11.512, -7.484], [-1.972, 7.721, -7.471], [-1.947, 3.884, -7.354], [-3.872, 11.543, -6.094], [-7.669, 11.536, -6.13], [-3.899, 3.847, -6.082], [-3.904, 7.696, -6.136], [-0.007, -0.005, -6.145], [0.051, 3.849, -6.124], [-7.667, 15.394, -6.12], [-11.525, 15.38, -6.142], [-7.693, 9.616, -4.76], [-7.693, 13.462, -4.76], [-3.846, 5.77, -4.76], [-3.846, 9.616, -4.76], [0.0, 1.923, -4.76], [0.0, 5.77, -4.76], [-11.539, 13.462, -4.76], [-11.539, 17.309, -4.76], [-1.923, 9.616, -3.4], [-5.77, 9.616, -3.4], [-1.923, 1.923, -3.4], [-1.923, 5.77, -3.4], [-13.462, 13.462, -3.4], [1.923, 1.923, -3.4], [-9.616, 9.616, -3.4], [-9.616, 13.462, -3.4], [-5.77, 7.693, -2.04], [-5.77, 11.539, -2.04], [-1.923, 3.846, -2.04], [-1.923, 7.693, -2.04], [-13.462, 15.386, -2.04], [1.923, 3.846, -2.04], [-9.616, 11.539, -2.04], [-9.616, 15.386, -2.04], [-3.846, 3.846, -0.68], [-3.846, 7.693, -0.68], [0.0, 0.0, -0.68], [0.0, 3.846, -0.68], [-7.693, 15.386, -0.68], [-11.539, 15.386, -0.68], [-7.693, 7.693, -0.68], [-7.693, 11.539, -0.68], [-3.846, 5.77, 0.68], [-3.846, 9.616, 0.68], [0.0, 1.923, 0.68], [0.0, 5.77, 0.68], [-11.539, 13.462, 0.68], [-11.539, 17.309, 0.68], [-7.693, 9.616, 0.68], [-7.693, 13.462, 0.68], [-1.923, 1.923, 2.04], [-1.923, 5.77, 2.04], [-13.462, 13.462, 2.04], [1.923, 1.923, 2.04], [-9.616, 9.616, 2.04], [-9.616, 13.462, 2.04], [-1.923, 9.616, 2.04], [-5.77, 9.616, 2.04], [-1.923, 3.846, 3.4], [-1.923, 7.693, 3.4], [-13.462, 15.386, 3.4], [1.923, 3.846, 3.4], [-9.616, 11.539, 3.4], [-9.616, 15.386, 3.4], [-5.77, 7.693, 3.4], [-5.77, 11.539, 3.4], [0.0, 0.0, 4.76], [0.0, 3.846, 4.76], [-7.693, 15.386, 4.76], [-11.539, 15.386, 4.76], [-7.693, 7.693, 4.76], [-7.693, 11.539, 4.76], [-3.846, 3.846, 4.76], [-3.846, 7.693, 4.76], [-0.006, 1.921, 6.156], [-0.05, 5.764, 6.045], [-11.533, 13.468, 6.096], [-11.526, 17.322, 6.129], [-7.618, 9.614, 6.137], [-7.629, 13.462, 6.114], [-3.896, 5.76, 6.173], [-3.895, 9.616, 6.132], [-9.592, 13.473, 7.402], [-5.677, 13.43, 7.472], [1.813, 5.768, 7.408], [-2.033, 9.596, 7.533], [-13.43, 17.319, 7.522], [-13.44, 13.503, 7.489], [-1.898, 5.747, 7.46], [-5.742, 9.622, 7.615], [-9.568, 11.545, 8.754], [1.824, 3.911, 8.821], [-9.526, 15.388, 8.805], [-5.73, 7.634, 8.952], [-2.049, 3.805, 8.787], [-5.711, 11.608, 8.944], [-13.306, 15.406, 8.925], [-1.969, 7.619, 8.862], [-0.047, 0.623, 9.975], [-0.16, 3.179, 9.98], [-3.916, 4.528, 10.006], [-7.613, 15.265, 10.117], [-7.704, 11.936, 10.157], [-3.847, 6.906, 10.188], [-7.006, 7.709, 10.937], [-11.351, 15.332, 10.351], [-10.398, 17.71, 10.722], [-9.896, 13.471, 10.67], [-12.906, 16.754, 11.48], [1.408, 4.326, 11.381], [-1.704, 7.114, 11.459], [-2.574, 3.361, 11.705], [-7.94, 10.04, 11.608], [-3.244, 9.505, 12.308], [-7.427, 13.612, 11.867], [-5.689, 9.374, 12.185], [-0.072, 1.964, 12.024], [-11.932, 18.785, 12.313], [-12.019, 12.57, 12.208], [-0.798, 4.942, 12.298], [-5.494, 11.542, 11.382], [-9.705, 11.605, 12.288], [-13.124, 14.684, 12.687], [-4.727, 7.157, 12.468], [-4.272, 4.845, 12.685], [-10.794, 15.363, 12.874], [-9.406, 9.676, 14.017], [0.359, 3.778, 14.118], [-2.35, 4.6, 14.293], [-0.478, 6.578, 14.163], [-1.651, 1.813, 14.183], [-7.203, 11.374, 13.971], [-14.827, 15.202, 14.452], [-12.974, 17.139, 14.39], [-7.338, 7.642, 14.183], [-8.269, 14.36, 14.414], [-5.21, 9.344, 14.489], [-10.106, 12.459, 14.435], [-5.181, 5.529, 14.762], [-12.816, 13.138, 14.829], [-3.124, 7.36, 14.691], [-10.832, 15.03, 15.295], [-5.542, 11.611, 16.158], [0.245, 1.995, 16.256], [-7.464, 9.703, 16.162], [2.2, 3.919, 16.277], [-0.604, 4.807, 16.562], [-10.239, 10.554, 16.539], [-2.517, 2.87, 16.578], [-8.249, 12.429, 16.526], [-3.447, 9.563, 16.529], [-13.049, 15.342, 16.619], [-5.387, 7.62, 16.559], [-11.14, 17.252, 16.615], [-3.344, 5.589, 16.868], [-9.102, 15.209, 17.001], [-1.393, 7.541, 16.857], [-11.0, 13.293, 16.993], [-5.662, 9.828, 18.298], [-15.258, 15.614, 18.375], [-7.54, 7.858, 18.346], [-13.347, 17.54, 18.444], [1.217, 4.92, 18.74], [-8.386, 10.618, 18.686], [-3.589, 7.77, 18.693], [-13.193, 13.548, 18.837], [-5.492, 5.823, 18.733], [-11.282, 15.48, 18.808], [-0.709, 2.996, 18.737], [-6.458, 12.547, 18.686], [-3.457, 3.812, 19.098], [-9.181, 13.359, 19.106], [-1.523, 5.729, 19.093], [-11.118, 11.448, 19.111], [-5.772, 7.975, 20.545], [-11.528, 17.647, 20.576], [-3.816, 9.918, 20.528], [-13.435, 15.758, 20.588], [-0.807, 1.22, 20.874], [-6.613, 10.733, 20.824], [1.102, 3.153, 20.905], [-8.524, 8.803, 20.84], [-3.71, 5.965, 20.925], [-9.442, 15.558, 20.92], [-1.78, 7.885, 20.923], [-11.369, 13.637, 20.92], [0.251, 5.871, 21.249], [-9.354, 11.548, 21.205], [-1.642, 3.986, 21.246], [-7.399, 13.497, 21.205]]}}], "notes_on_the_results": {"notes": ["the chemical potentials given are in the middle of the range that the two crystals allow; the search could add or remove atoms at those, as if from a reservoir, and the interface energy includes what that gained; had the two crystals been their only source, with pure elements left over, the same cells would give about 1.2 J/m², or less if those elements reacted in turn", "in its cell the two crystals have mixed, so the interface isn't abrupt: the barrier there is that of the mixed layer found, and not of the contact's own crystal and face, and the interface energy includes the heat of that reaction, as far as this thin cell and short search let it go"]}, "run_times": ["structure search with the learned potential PET-MAD (246 atoms): 1,118 s on 16 vCPUs (AMD EPYC).", "r²SCAN relaxation in our DFT code (246 atoms): 712 s on 60 vCPUs (AMD EPYC).", "r²SCAN single point in our DFT code (246 atoms): 649 s on 60 vCPUs (AMD EPYC)."]}